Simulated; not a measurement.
{"material": "amorphous B₆₈N₂₄Si₈ at 2.803 g/cm³", "family": "covalent amorphous films", "design": {"base": "B", "second": "N", "second_percent": 24, "third": "Si", "third_percent": 8, "fourth": null, "fourth_percent": 0, "packing": 98}, "nominal_atomic_percent": {"B": 68.0, "N": 24.0, "Si": 8.0}, "method": "One cell of this glass, which learned potentials quenched from the melt and DFT then relaxed. One cell's values scatter about the glass's. Springs hindered gas molecules from forming while it was hot, and where there is Si they also hinder any O from bonding to C or H. The density is an input. So fast a quench leaves far more dangling bonds than a real film has, and the composition may really crystallise or unmix. VASP then calculated the cells in r²SCAN+rVV10 at one k-point, without spin. A cell counts as relaxed if no force is over 0.15 eV/Å. A learned potential proposes how the ions follow a strain or a field, and directions in which it slides are pinned. That can leave one cell's modulus a fifth too high. The moduli are Voigt's averages, an upper bound. Neighbours are counted within 0.4 Å of the sum of their covalent radii but not across four-membered rings, and their means are over the atoms other than hydrogen. The mean bond length averages each kind of bond's median, and leaves out bonds to hydrogen. The formation energy is from the elements' crystals and molecules, whose runs had their own cutoff and k-meshes, with no correction. The electrons' responses are plain r²SCAN's. The spectrum is of independent electrons on a finer mesh, with the empty bands raised by HSE06's shift. The index is at 633 nm, from ε∞ in a finite field, with that spectrum's dispersion. A defect's absorption can pull a cell's index below √ε∞.", "check_against_measurements": {"summary": "Against measurements on deposited films, at their measured densities, this method's mean error, and its root-mean-square error in a change, were: Young's modulus 15% high and 31% (9 cases, and 4 with no value); index 31% high and 76% (10 cases, and 7 with no value); dielectric constant κ 4% low and 23% (13 cases, and 1 with no value). Over amorphous materials of all sorts, they were 1% high and 2% for 50 bond lengths, and 1% high and 13% for 53 coordination numbers. The index did no better than predicting no change. No formation energy or thermal conductivity was compared.", "properties": {"Young's modulus": {"bar": "missed, with an error in a change of 31%, against a bar of 22% and 143% for predicting no change", "least_change_taken_as_resolved": "37%"}, "dielectric constant κ": {"bar": "missed, with an error in a change of 23%, against a bar of 15% and 40% for predicting no change", "least_change_taken_as_resolved": "27%"}, "mean bond length": {"bar": "missed, with an error in a change of 2.7% among films, against a bar of 2% and 22% for predicting no change", "least_change_taken_as_resolved": "4%"}, "mean coordination number": {"bar": "missed, with an error in a change of 13% (15% among films), against a bar of 10% and 69% for predicting no change", "least_change_taken_as_resolved": "17%"}}, "failed": {"refractive index": "an error in a change of 76%, against a bar of 3.5% and 18% for predicting no change"}}, "atoms_in_the_cell": {"B": 68, "N": 24, "Si": 8}, "density_g_per_cm3": 2.803, "youngs_modulus_gpa": 403.594, "mean_coordination": 4.68, "mean_bond_length_angstrom": 1.731, "formation_energy_ev_per_atom": -0.25, "pressure_gpa": 4.409, "bulk_modulus_gpa": 216.881, "shear_modulus_gpa": 169.599, "failures": [], "structure_from_the_learned_potential": {"cubic_cell_side_angstrom": 9.157, "positions_angstrom": {"B": [[1.592, 7.986, 1.494], [0.041, 7.48, 1.875], [7.369, 1.424, 4.449], [1.328, 5.612, 8.603], [2.146, 3.109, 1.207], [2.102, 2.454, 5.366], [8.186, 3.635, 0.65], [5.279, 7.389, 6.621], [0.649, 3.411, 0.389], [4.05, 5.651, 1.03], [8.216, 2.736, 2.071], [9.016, 1.684, 4.519], [0.267, 1.734, 2.804], [4.293, 1.545, 3.688], [0.569, 6.669, 6.352], [5.099, 6.467, 0.008], [1.855, 0.071, 4.362], [0.242, 6.391, 3.302], [5.943, 1.426, 5.132], [5.912, 5.269, 1.147], [1.814, 2.202, 2.577], [5.804, 5.133, 7.214], [7.549, 5.249, 0.334], [4.4, 3.483, 3.001], [6.961, 1.646, 2.711], [2.729, 1.282, 1.388], [6.467, 3.868, 0.19], [5.357, 1.822, 2.359], [3.642, 4.079, 1.348], [8.679, 5.907, 8.227], [6.185, 5.52, 2.826], [2.386, 4.865, 6.373], [5.099, 3.089, 1.147], [0.235, 2.723, 8.025], [1.706, 0.306, 0.449], [0.1, 5.029, 0.553], [3.84, 0.421, 5.989], [7.681, 0.9, 7.925], [1.077, 8.069, 3.283], [0.15, 0.873, 0.319], [3.511, 2.62, 0.288], [0.869, 6.027, 1.695], [7.279, 6.139, 5.548], [6.691, 7.209, 3.151], [1.766, 5.546, 3.099], [8.278, 1.055, 1.698], [7.824, 6.168, 3.935], [1.283, 4.205, 4.07], [2.777, 1.907, 7.86], [4.062, 0.576, 2.352], [8.3, 7.854, 3.326], [5.733, 0.246, 7.968], [7.727, 8.113, 6.711], [4.505, 1.357, 0.9], [6.086, 2.771, 7.153], [2.747, 1.028, 3.26], [6.254, 3.89, 4.97], [2.92, 7.254, 5.639], [1.947, 3.275, 8.391], [4.13, 3.118, 6.026], [7.962, 3.078, 4.902], [8.296, 0.485, 3.394], [3.665, 8.697, 8.32], [4.715, 5.345, 5.128], [0.029, 3.2, 3.596], [2.596, 3.845, 2.736], [7.497, 8.13, 1.808], [2.941, 2.596, 3.878]], "N": [[6.079, 3.921, 7.896], [5.542, 2.756, 5.73], [2.613, 8.697, 5.666], [6.157, 5.148, 5.786], [4.817, 0.56, 4.81], [1.462, 3.886, 5.568], [0.039, 8.026, 6.492], [2.066, 4.614, 7.839], [3.786, 4.473, 5.938], [4.346, 6.89, 5.246], [1.956, 6.321, 6.066], [5.221, 4.552, 3.793], [8.655, 5.627, 6.645], [4.912, 0.184, 0.081], [2.381, 0.448, 8.169], [5.313, 6.348, 7.712], [6.457, 1.521, 7.67], [9.069, 1.227, 7.978], [1.066, 1.272, 5.312], [6.702, 7.477, 6.011], [3.306, 1.941, 6.44], [4.387, 8.262, 2.507], [7.225, 8.661, 8.027], [4.646, 8.751, 7.074]], "Si": [[7.553, 4.136, 3.227], [9.009, 3.866, 6.386], [5.57, 8.011, 1.159], [1.139, 0.197, 6.763], [8.004, 7.473, 9.155], [3.069, 6.877, 2.364], [2.759, 7.001, 9.139], [5.249, 8.029, 4.104]]}}, "structure_relaxed_by_dft": {"cubic_cell_side_angstrom": 9.157, "positions_angstrom": {"B": [[1.584, 7.952, 1.416], [0.061, 7.479, 1.894], [7.355, 1.425, 4.45], [1.352, 5.586, 8.594], [2.167, 3.086, 1.173], [2.106, 2.437, 5.404], [8.207, 3.484, 0.498], [5.312, 7.411, 6.63], [0.701, 3.451, 0.384], [4.112, 5.644, 1.039], [8.169, 2.69, 2.024], [8.993, 1.704, 4.539], [0.271, 1.681, 2.787], [4.272, 1.577, 3.712], [0.577, 6.697, 6.338], [5.09, 6.505, 9.152], [1.865, 0.061, 4.362], [0.218, 6.373, 3.262], [5.938, 1.441, 5.177], [6.044, 5.401, 1.162], [1.807, 2.218, 2.546], [5.789, 5.132, 7.24], [7.551, 5.188, 0.3], [4.464, 3.472, 2.98], [6.953, 1.56, 2.691], [2.732, 1.282, 1.381], [6.436, 3.836, 0.246], [5.342, 1.796, 2.399], [3.669, 4.051, 1.326], [8.643, 5.902, 8.212], [6.226, 5.557, 2.875], [2.392, 4.887, 6.338], [5.122, 3.032, 1.169], [0.003, 2.799, 8.143], [1.723, 0.294, 0.432], [0.09, 5.03, 0.509], [3.838, 0.45, 6.005], [7.657, 0.88, 7.985], [1.203, 7.995, 3.274], [0.164, 0.847, 0.309], [3.568, 2.587, 0.241], [0.817, 6.001, 1.684], [7.317, 6.139, 5.584], [6.688, 7.261, 3.18], [1.712, 5.535, 3.113], [8.279, 0.984, 1.676], [7.799, 6.192, 3.94], [1.432, 4.008, 4.067], [2.815, 1.991, 7.896], [4.019, 0.592, 2.385], [8.301, 7.849, 3.36], [5.722, 0.243, 7.981], [7.741, 8.114, 6.753], [4.484, 1.358, 0.934], [6.056, 2.769, 7.209], [2.707, 1.057, 3.289], [6.298, 3.887, 4.998], [2.927, 7.274, 5.626], [1.751, 3.266, 8.209], [4.137, 3.136, 6.02], [7.965, 3.13, 4.837], [8.308, 0.445, 3.429], [3.662, 8.701, 8.303], [4.751, 5.358, 5.139], [0.073, 3.137, 3.543], [2.636, 3.866, 2.705], [7.532, 8.286, 1.838], [2.916, 2.653, 3.868]], "N": [[5.995, 3.921, 7.947], [5.558, 2.771, 5.764], [2.622, 8.715, 5.66], [6.179, 5.15, 5.816], [4.821, 0.579, 4.836], [1.444, 3.871, 5.59], [0.047, 8.054, 6.508], [2.051, 4.623, 7.78], [3.79, 4.493, 5.89], [4.359, 6.905, 5.242], [1.959, 6.337, 6.031], [5.298, 4.546, 3.794], [8.64, 5.656, 6.613], [4.906, 0.182, 0.105], [2.383, 0.435, 8.161], [5.323, 6.37, 7.711], [6.45, 1.507, 7.681], [9.042, 1.233, 7.995], [1.042, 1.282, 5.336], [6.727, 7.508, 6.005], [3.296, 1.972, 6.404], [4.344, 8.27, 2.542], [7.195, 8.628, 8.07], [4.644, 8.767, 7.076]], "Si": [[7.735, 4.275, 3.138], [8.987, 3.872, 6.405], [5.533, 8.05, 1.182], [1.149, 0.225, 6.795], [7.725, 7.299, 0.036], [3.044, 6.851, 2.363], [2.836, 6.958, 9.098], [5.223, 8.063, 4.129]]}}, "run_times": ["melt and quenches on learned NEPs in LAMMPS, and an anneal on PET-MAD-S 1.6, 6 runs (100 atoms): 3,194 to 3,347 s each on 4 vCPUs (Intel Xeon).", "r²SCAN+rVV10 relaxation in VASP, 6 runs (100 atoms): 292 to 1,314 s each on 16 vCPUs (AMD EPYC, Intel Xeon).", "r²SCAN response to a field in VASP, with no result, 2 runs: 2,661 to 3,892 s each on 16 vCPUs (AMD EPYC).", "r²SCAN+rVV10 elastic constants in VASP, 6 runs (100 atoms): 548 to 1,324 s each on 16 vCPUs (AMD EPYC, Intel Xeon).", "HSE06 levels in VASP, 4 runs (100 atoms): 46 to 59 s each on 16 vCPUs (AMD EPYC, Intel Xeon).", "r²SCAN optical spectrum in VASP, 4 runs (100 atoms): 218 to 269 s each on 16 vCPUs (AMD EPYC, Intel Xeon).", "r²SCAN response to a field in VASP, 2 runs (100 atoms): 374 to 901 s each on 16 vCPUs (AMD EPYC, Intel Xeon).", "r²SCAN+rVV10 force constants in VASP, 2 runs (100 atoms): 445 to 809 s each on 16 vCPUs (AMD EPYC, Intel Xeon)."]}